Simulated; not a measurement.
{"material": "TaBe2", "space_group": "Fd-3m (227)", "method": "Plane-wave PAW DFT in our DFT code, on a perfect, fully ordered crystal, which may really be disordered, or stable only at another pressure or temperature. The main method, r²SCAN, relaxed it at 0 K within its space group, and searched its primitive cell for a lower electronic or magnetic state. Its Fermi surface is in r²SCAN, PBEsol, LAK (the meta-GGA of Lebeda, Aschebrock and Kümmel), HSE06 and r²SCAN with spin–orbit coupling, all from that structure and any moments, with no further search. Spin–orbit coupling is left out unless it's named. The interpolated bands were cut into sheets at a row of energies, for a thermal mean at 295 K, and Chambers's formula was summed over the electrons' semiclassical orbits on them, without magnetic breakdown. Except in any section on phonons, the scattering isn't calculated. Every state is assumed to have either the same mean free path λ or the same relaxation time, whose size then cancels from the weak-field Hall coefficient.", "definitions": "The Hall tensor R is that of E = (R B) × J, and is negative for electrons. Its mean is a third of its trace. The Hall density is 1/|eR|, from that mean, and counts the carriers only for a single round pocket. ρλ is the resistivity times an equal path, and its mean is that of the mean conductivity. The Hall mobility is the size of the mean R over the mean resistivity, so in an anisotropic metal it mixes directions. It's left out where the anisotropy is extreme, or puts it above the mobility for every choice of axes. The ballistic conductance is per area of the named plane. x lies along a, y in the plane of a and b, and z at right angles to both.", "tests": "Our tests, as shares of a Hall tensor's largest component (or of 0.5e-10 m³/C, if that is more), for assumed scattering: in the main method, finer meshes and sheets moved about 4,000 metals' tensors at 0 K by a median 0.3%, about one in 100 by over 10%, and the worst by 56%. Our own sum over the triangles stands in for the orbits where the usual sheets failed, where ρλ differs over tenfold between directions, or where the tensors at 0 and 295 K lie very far apart. In PBEsol, VASP with BoltzTraP2 repeated 131 cells of up to 8 atoms within a median 2.5% for equal paths and 5% for equal times, though a tenth were over about 20% off, and the worst 73%. The finer settings moved the mean transverse magnetoresistance at 100 T nm by a median 0.3% of itself and up to 20%, where it's over 0.001%. HSE06's k-mesh is twice as coarse as the others', and neither it nor the phonons' meshes were tested.", "lab_check": "Our Hall coefficients missed their lab check, which was fixed beforehand for equal paths. In 15 nonmagnetic compounds at room temperature, two of them silicides and none an aluminide, the main method's differed from the measured ones by a median 59%, with one sign wrong, and 5 of 14 elements' signs were wrong too. For equal times the compounds' differed by 57%, with no sign wrong. With the phonons' own scattering they differed by 39%, with no sign wrong, in the 14 that gave a value. Most of the measurements are of films or were read off figures, and three doubtful ones were left out. Other studies of three of our worst misses, which we looked for only afterwards, differ from those used by up to tenfold and lie nearer to ours, so these figures may overstate our errors up to twofold.", "series": ["The Be–Ta system: Hall coefficients", "Crystals in Fd-3m with 4 Be and 2 X in the primitive cell: Hall coefficients", "Crystals in Fd-3m with 2 Ta and 4 X in the primitive cell: Hall coefficients"], "doubts": ["Some of these results are doubtful; see the notes after them."], "with_the_phonons'_scattering": "Its phonons weren't calculated, so its stability is unchecked too.", "Hall_coefficient_at_295_K_for_assumed_scattering_1e-10_m3_C": {"r²SCAN": {"equal_mean_free_paths": -0.386, "equal_relaxation_times": 0.082}, "PBEsol": {"equal_mean_free_paths": -0.357, "equal_relaxation_times": -1.46}, "LAK": {"equal_mean_free_paths": -0.326, "equal_relaxation_times": 1.13}, "HSE06": {"equal_mean_free_paths": -1.13, "equal_relaxation_times": -0.001}, "r²SCAN with spin–orbit coupling": {"equal_mean_free_paths": -1.14, "equal_relaxation_times": -0.193}}, "its_mean_for_equal_paths": {"sign": "All 5 methods with a value have it negative, though they share that assumption.", "range_across_methods_1e-10_m3_C": 0.814, "as_percent_of_their_mean_size": 120.0, "equal_times_give_the_opposite_sign_in": ["r²SCAN", "LAK"]}, "from_that_mean": {"PBEsol": {"sign": "as of electrons", "Hall_density_1e22_per_cm3": 17.5, "Hall_density_per_atom": 2.01, "Hall_mobility_for_each_nm_of_path_cm2_V_s": 0.225}, "HSE06": {"sign": "as of electrons", "Hall_density_1e22_per_cm3": 5.5, "Hall_density_per_atom": 0.632, "Hall_mobility_for_each_nm_of_path_cm2_V_s": 0.674}, "r²SCAN with spin–orbit coupling": {"sign": "as of electrons", "Hall_density_1e22_per_cm3": 5.49, "Hall_density_per_atom": 0.63, "Hall_mobility_for_each_nm_of_path_cm2_V_s": 0.694}}, "by_band_in_r²SCAN_for_equal_paths": {"about": "The bands near the Fermi level, upwards in energy, but for those with next to no part. Two that a screw axis sticks together on a face of the zone count as one.", "bands": [{"percent_of_the_conductivity": 1.6, "part_of_the_mean_Hall_coefficient_1e-10_m3_C": 0.497}, {"percent_of_the_conductivity": 4.3, "part_of_the_mean_Hall_coefficient_1e-10_m3_C": 0.996}, {"percent_of_the_conductivity": 50.8, "part_of_the_mean_Hall_coefficient_1e-10_m3_C": 2.4}, {"percent_of_the_conductivity": 43.3, "part_of_the_mean_Hall_coefficient_1e-10_m3_C": -4.28}]}, "magnetoresistance": {"about": "The rise of the resistivity in a field, in % and to no finer than 0.001, for equal paths. It depends only on the field times the path. A mean is over fields and currents along x, y and z. These values have no lab check.", "transverse_mean": {"r²SCAN": {"100 T nm": 0.88, "1000 T nm": 37.0}, "PBEsol": {"100 T nm": 1.0, "1000 T nm": 39.0}, "LAK": {"100 T nm": 0.83, "1000 T nm": 34.0}, "HSE06": {"100 T nm": 0.86, "1000 T nm": 34.0}, "r²SCAN with spin–orbit coupling": {"100 T nm": 0.82, "1000 T nm": 37.0}}, "longitudinal_mean": {"r²SCAN": {"100 T nm": 0.47, "1000 T nm": 12.0}, "PBEsol": {"100 T nm": 0.47, "1000 T nm": 13.0}, "LAK": {"100 T nm": 0.4, "1000 T nm": 9.8}, "HSE06": {"100 T nm": 0.49, "1000 T nm": 12.0}, "r²SCAN with spin–orbit coupling": {"100 T nm": 0.41, "1000 T nm": 13.0}}}, "Fermi_surface": {"r²SCAN": {"rho_lambda_1e-16_ohm_m2": 16.2, "mean_speed_1e5_m_s": 4.02, "ballistic_conductance_1e15_S_m2": {"(001)": 0.442, "(110)": 0.459, "(111)": 0.474}}, "PBEsol": {"rho_lambda_1e-16_ohm_m2": 15.9, "mean_speed_1e5_m_s": 3.37, "ballistic_conductance_1e15_S_m2": {"(001)": 0.453, "(110)": 0.469, "(111)": 0.484}}, "LAK": {"rho_lambda_1e-16_ohm_m2": 15.5, "mean_speed_1e5_m_s": 4.35, "ballistic_conductance_1e15_S_m2": {"(001)": 0.461, "(110)": 0.477, "(111)": 0.493}}, "HSE06": {"rho_lambda_1e-16_ohm_m2": 16.8, "mean_speed_1e5_m_s": 5.23, "ballistic_conductance_1e15_S_m2": {"(001)": 0.428, "(110)": 0.442, "(111)": 0.454}}, "r²SCAN with spin–orbit coupling": {"rho_lambda_1e-16_ohm_m2": 16.4, "mean_speed_1e5_m_s": 3.61, "ballistic_conductance_1e15_S_m2": {"(001)": 0.438, "(110)": 0.452, "(111)": 0.471}}}, "at_0_K": {"Hall_coefficient_1e-10_m3_C": {"r²SCAN": {"equal_mean_free_paths": -0.307, "equal_relaxation_times": 0.203}}, "largest_change_of_a_component_with_finer_meshes_and_sheets_in_r²SCAN": {"equal_mean_free_paths": {"1e-10_m3_C": 0.001, "percent_of_the_largest_component": 0.3}, "equal_relaxation_times": {"1e-10_m3_C": 0.001, "percent_of_the_largest_component": 0.3}}}, "copper_calculated_likewise": {"Hall_coefficient_at_295_K_1e-10_m3_C": {"with_the_phonons'_scattering": {"r²SCAN": -0.399, "PBEsol": -0.389, "RPBE": -0.477}, "equal_mean_free_paths": {"r²SCAN": -0.357, "PBEsol": -0.358, "LAK": -0.35, "HSE06": -0.375}, "equal_relaxation_times": {"r²SCAN": -0.452, "PBEsol": -0.453, "LAK": -0.444, "HSE06": -0.472}}, "transverse_magnetoresistance_at_100_T_nm_percent": {"r²SCAN": 0.027, "PBEsol": 0.027, "LAK": 0.027, "HSE06": 0.028}}, "structure_in_r²SCAN": {"conventional_cell": {"lengths_A": [6.5075, 6.5075, 6.5075], "angles_deg": [90.0, 90.0, 90.0]}, "primitive_vectors_A": [[0.0, 3.2538, 3.2538], [3.2538, 0.0, 3.2538], [3.2538, 3.2538, 0.0]], "fractional_sites": [["Ta", 0.75, 0.75, 0.75], ["Ta", 0.5, 0.5, 0.5], ["Be", 0.125, 0.125, 0.125], ["Be", 0.125, 0.125, 0.625], ["Be", 0.125, 0.625, 0.125], ["Be", 0.625, 0.125, 0.125]]}, "notes_on_the_results": {"doubts": ["In HSE06 the program warned of a possible lower state, with a gap or unpaired spins, though true metals can get that warning too. None was searched for.", "The mean Hall coefficient's sign depends on the scattering: r²SCAN's for equal paths is the opposite of that for equal times, and so may be wrong.", "In r²SCAN its bands' parts of the mean Hall coefficient for equal paths nearly cancel, so unequal scattering could change even its sign."]}, "run_times": ["r²SCAN relaxation of the crystal, with a search for lower electronic states, in our DFT code (6 atoms): 48 s on 32 vCPUs (Intel Xeon).", "r²SCAN Fermi sheets at 295 K, with their orbits in a magnetic field, in our DFT code (6 atoms): 147 s on 16 vCPUs (Intel Xeon).", "r²SCAN Fermi sheets at 0 K, with their orbits in a magnetic field, in our DFT code, 2 runs (6 atoms): 11 to 14 s each on 16 vCPUs (AMD EPYC).", "PBEsol Fermi sheets at 295 K, with their orbits in a magnetic field, in our DFT code (6 atoms): 111 s on 16 vCPUs (AMD EPYC).", "LAK Fermi sheets at 295 K, with their orbits in a magnetic field, in our DFT code (6 atoms): 261 s on 16 vCPUs (Intel Xeon).", "HSE06 Fermi sheets at 295 K, with their orbits in a magnetic field, in our DFT code (6 atoms): 109 s on 16 vCPUs (AMD EPYC).", "r²SCAN with spin–orbit coupling Fermi sheets at 295 K, with their orbits in a magnetic field, in our DFT code (6 atoms): 216 s on 16 vCPUs (Intel Xeon)."]}